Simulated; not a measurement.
{"formula": "Y2AlSi2", "space_group": "Immm", "property": "shifts of the vibrations at Γ with pressure", "method": {"name": "harmonic modes at Γ, from force constants by perturbation theory in r²SCAN, in cells with 2% less and more volume, with the shape and atoms relaxed", "program": "The DFT code, with our own scripts for the modes and their slopes", "known_error": "In our only test on a metal, Sb, the slope was nearly twice the measured one, while in 14 insulators without moments, half of 62 measured slopes, all under 10 cm⁻¹ per GPa, were met within 0.4."}, "notes": ["A Grüneisen parameter is −d ln ν/d ln V, and a slope is that times the frequency over the bulk modulus, both at zero pressure and 0 K.", "In our tests, two codes' Grüneisen parameters differed by up to 0.15 for lines above 170 cm⁻¹, and mostly by up to 0.4 for those from 90 to 150, and none under 90 was compared. For a line near 90 cm⁻¹ that pressure softens fast, they were −5.9 and −4.4.", "In our tests on 20 non-magnetic metals in r²SCAN, 1.5 times the k-points along each axis changed the highest line's Grüneisen parameter by 3% or less in 18, and by 10 and 14% in the other two.", "The k-points can move a metal's low modes far: in our tests a denser mesh raised one by half in one metal, and made a large imaginary one real in another."], "caution": "Some of these results are doubtful; see the notes after them.", "values": {"highest_mode_slope_cm-1_per_GPa": 6.8, "highest_mode_gruneisen_parameter": 1.69, "least_gruneisen_parameter_of_modes_from_50_cm-1": 0.99, "modes": [{"frequency_cm-1": 145, "symmetry": "B3g", "allowed_in": "Raman", "gruneisen_parameter": 1.0, "slope_cm-1_per_GPa": 1.6, "kinetic_energy_and_motion": "Y 89%"}, {"frequency_cm-1": 167, "symmetry": "Ag", "allowed_in": "Raman", "gruneisen_parameter": 1.7, "slope_cm-1_per_GPa": 3.1, "kinetic_energy_and_motion": "Y 97%"}, {"frequency_cm-1": 168, "symmetry": "B2g", "allowed_in": "Raman", "gruneisen_parameter": 1.5, "slope_cm-1_per_GPa": 2.8, "kinetic_energy_and_motion": "Y 100%"}, {"frequency_cm-1": 187, "symmetry": "B2u", "allowed_in": "infrared", "gruneisen_parameter": 1.88, "slope_cm-1_per_GPa": 3.9, "kinetic_energy_and_motion": "Si 37%, Y 31%, Al 31%"}, {"frequency_cm-1": 191, "symmetry": "B1u", "allowed_in": "infrared", "gruneisen_parameter": 0.99, "slope_cm-1_per_GPa": 2.1, "kinetic_energy_and_motion": "Al 89%"}, {"frequency_cm-1": 226, "symmetry": "B3u", "allowed_in": "infrared", "gruneisen_parameter": 1.48, "slope_cm-1_per_GPa": 3.7, "kinetic_energy_and_motion": "Al 41%, Y 30%, Si 29%"}, {"frequency_cm-1": 257, "symmetry": "B3g", "allowed_in": "Raman", "gruneisen_parameter": 1.56, "slope_cm-1_per_GPa": 4.4, "kinetic_energy_and_motion": "Si 89%"}, {"frequency_cm-1": 274, "symmetry": "B1g", "allowed_in": "Raman", "gruneisen_parameter": 1.85, "slope_cm-1_per_GPa": 5.6, "kinetic_energy_and_motion": "Si 100%"}, {"frequency_cm-1": 276, "symmetry": "B2u", "allowed_in": "infrared", "gruneisen_parameter": 2.25, "slope_cm-1_per_GPa": 6.8, "kinetic_energy_and_motion": "Al 59%, Si 41%"}, {"frequency_cm-1": 283, "symmetry": "B1u", "allowed_in": "infrared", "gruneisen_parameter": 1.52, "slope_cm-1_per_GPa": 4.8, "kinetic_energy_and_motion": "Si 74%, Y 26%"}, {"frequency_cm-1": 339, "symmetry": "B3u", "allowed_in": "infrared", "gruneisen_parameter": 2.19, "slope_cm-1_per_GPa": 8.2, "kinetic_energy_and_motion": "Si 50%, Al 49%"}, {"frequency_cm-1": 367, "symmetry": "Ag", "allowed_in": "Raman", "gruneisen_parameter": 1.69, "slope_cm-1_per_GPa": 6.8, "kinetic_energy_and_motion": "Si 97%; stretches Si–Si"}], "bulk_modulus_GPa": 91, "percent_change_of_axes_for_1_percent_of_volume": {"a": 0.3, "b": 0.46, "c": 0.25}}, "structure": {"cell": {"a": 4.076, "b": 5.706, "c": 8.755}, "sites": [["Y", "4i", 0, 0, 0.2894], ["Al", "2b", 0, 0.5, 0.5], ["Si", "4g", 0, 0.2898, 0]], "relaxed_in": "r²SCAN", "starting_structure": "a measured one from the Crystallography Open Database"}, "ground_state": {"method": "r²SCAN", "program": "dft", "energy_above_hull_meV_per_atom": 0, "magnetic_order": "none"}, "notes_on_the_results": {"notes": ["If it's really a metal, free electrons largely hide the infrared lines.", "A separate calculation of its harmonic spectrum, by frozen waves, found no imaginary mode at its own wavevectors."]}, "run_times": {"this_property": ["r²SCAN relaxation in a fixed cell, 6 runs (5 atoms, 864 k-points): from 5 s (1 step) to 9 s (3 steps) on 16 vCPUs, summing to 40 s.", "r²SCAN DFPT Γ-point phonons with their ground state, 3 runs (5 atoms, 864 k-points): 81 s to 1.7 min each on 16 vCPUs (AMD EPYC), summing to 4.7 min.", "Together these used 86 vCPU-minutes."]}}